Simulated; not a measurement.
{"formula": "Cr2GeN", "space_group": "R-3m", "property": "plasma frequency and Fermi velocity", "method": {"name": "r²SCAN", "program": "The DFT code and BoltzTraP2 26.3.1", "known_error": "In our tests on 28 metals, its plasma frequencies missed the measured ones by 13% in the median and were mostly too high, most of all in the magnets Fe and FeSn, at 1.7 and 2.6 times the measured."}, "notes": ["BoltzTraP2 interpolated the bands from 2227 irreducible k-points. The sums over the Fermi surface are at 300 K, without spin–orbit coupling, averaged over magnetic domains. The plasma frequency is Drude's, unscreened. All electrons are taken to have one mean free path λ, which isn't calculated. Correlations that make electrons heavier are left out.", "These are the figures of the magnetic order that is given, and can change much with that order.", "The remaining notes are on the crystal's structure and ground state.", "r²SCAN can give a metal moments that are too large, or that the real one lacks, and can choose the wrong order."], "caution": "The crystal's structure or ground state is in some doubt; see the notes after the results.", "values": {"plasma_frequency_eV": 2.39, "rms_fermi_velocity_1e5_m_per_s": 2.35, "resistivity_times_mean_free_path_1e-16_ohm_m2": 22.0, "lowest_plasma_frequency_eV": 1.7, "highest_plasma_frequency_eV": 2.67, "resistivity_times_mean_free_path_along_best_axis_1e-16_ohm_m2": 18.4, "resistivity_times_mean_free_path_along_worst_axis_1e-16_ohm_m2": 36.7}, "structure": {"cell": {"a": 2.949, "c": 19.031}, "sites": [["Cr", "6c", 0, 0, 0.2259], ["Ge", "3a", 0, 0, 0], ["N", "3b", 0, 0, 0.5]], "relaxed_in": "r²SCAN", "starting_structure": "a calculated one from the Alexandria database"}, "ground_state": {"method": "r²SCAN", "program": "dft", "energy_above_hull_meV_per_atom": 89, "magnetic_order": "antiferromagnetic"}, "notes_on_the_results": {"notes": ["The plasma frequency is 2.67 eV in the ab plane and 1.70 along c, with a root mean square of 2.39. On their own k-mesh, these sums have 0.47 states per eV and atom at the Fermi level.", "The resistivity times λ is 18.4 × 10⁻¹⁶ Ω m² in the ab plane and 36.7 along c, with a harmonic mean of 22.0.", "The remaining notes are on the crystal's structure and ground state.", "In its magnetic order, a distortion strains the crystal by up to 2.3% and shifts atoms by up to 0.02 Å, which is averaged out in the structure that is given."]}, "run_times": {"this_property": ["r²SCAN single point with band energies, 10 runs (16 atoms, 490 k-points, spin-polarised): from 48 s (bands at 126 k-points) to 91 s (bands at 743 k-points) on 16 vCPUs (AMD EPYC), summing to 12 min.", "BoltzTraP2, band interpolation and Boltzmann transport, 4 runs (16 atoms, 14 bands): from 4 s (126 irreducible k-points) to 30 s (2,227 irreducible k-points) on 4 vCPUs (AMD EPYC), summing to 47 s.", "Together these used 3.1 vCPU-hours."]}}